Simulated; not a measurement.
{"formula": "VPt2", "space_group": "Immm", "property": "relaxed structure and ground state", "method": {"name": "PBEsol", "program": "VASP 6.6.1", "in_general": "The crystal is relaxed with density functional theory in VASP, a plane-wave PAW code, using PBEsol, a GGA functional, with spin. DFT starts from a learned potential's guess (PET-MAD or PET-OMat) where that lies near the starting structure, and from the starting structure too where the guess goes far. A few collinear magnetic orders are tried wherever a moment survives, and the relaxation keeps the starting symmetry unless such an order lowers it. All this is at 0 K, for perfectly ordered crystals, without zero-point energy, spin–orbit coupling, a Hubbard U or long-range dispersion forces. VASP gives the energies, forces and stresses, and our own optimiser moves the atoms and the cell, with the stress corrected for the finite cutoff."}, "structure": {"cell": {"a": 2.71, "b": 3.779, "c": 8.305}, "sites": [["V", "2a", 0, 0, 0], ["Pt", "4i", 0, 0, 0.3393]], "relaxed_in": "PBEsol", "starting_structure": "a measured one from the Crystallography Open Database", "before_relaxation": {"space_group": "Immm", "cell": {"a": 2.73, "b": 3.8, "c": 8.323}, "sites": [["V", "2a", 0, 0, 0], ["Pt", "4i", 0, 0, 0.341]]}}, "values": {"volume_Å3_per_atom": 14.18, "density_g_per_cm3": 17.22, "formation_energy_eV_per_atom": -0.576, "band_gap_eV": 0.0, "magnetic_order": "none"}, "measured": ["Measured at an unlisted temperature: a = 2.730 Å, b = 3.800 Å and c = 8.323 Å (Giessen and Grant, Journal of the Less-Common Metals 8, 114, 1965; COD 1538092). The relaxed volume is 1.5% smaller. In the measured cell, the relaxed fractional coordinates put every atom within 0.02 Å of its measured place."], "notes_on_the_results": {"notes": ["Relaxed VPt₂: space group Immm, 3 atoms in the primitive cell, 14.18 Å³ per atom, 17.22 g/cm³", "Neighbours: V has 10 Pt (8 at 2.68 and 2 at 2.82 Å) and 2 V at 2.71 Å [cuboctahedron]. Pt has 7 Pt (1 at 2.67, 2 at 2.71 and 4 at 2.76 Å) and 5 V (4 at 2.68 and 1 at 2.82 Å) [cuboctahedron].", "Formation energy: −0.576 eV per atom, from bcc V (space group Im-3m) and fcc Pt (space group Fm-3m).", "Magnetism: no moments. No lower state came from starting with parallel or opposed spins.", "Band gap (PBEsol): none, so it is a metal. The density of states at the Fermi level, averaged over about 0.1 eV, is 0.68 per eV per atom."]}, "run_times": {"this_calculation": ["VASP, PBEsol single point, 9 runs (light settings): from 12 s (3 atoms, 576 k-points) to 94 s (6 atoms, 288 k-points, spin-polarised) on 16 vCPUs, summing to 6.6 min.", "The learned potential PET-OMat, finite-difference Hessian to precondition DFT's relaxation, 2 runs (3 atoms): 11 to 12 s each on 4 vCPUs (AMD EPYC).", "VASP, PBEsol relaxation, 2 runs (3 atoms): 41 s (480 k-points, 3 steps) and 2.3 min (2,560 k-points, 4 steps) on 16 vCPUs.", "VASP, PBEsol single point with band energies (3 atoms, 1,125 k-points, bands at 408 k-points): 34 s on 16 vCPUs (AMD EPYC).", "Together these used 2.7 vCPU-hours."]}}